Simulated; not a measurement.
{"formula": "Cs6Br3Cl2", "space_group": "C2/m", "property": "refractive index and optical absorption", "method": {"name": "r²SCAN+rVV10 by independent particles, moved to HSE06's gap, without excitons, local fields, phonons or spin–orbit coupling", "program": "dft", "known_error": "We have no test on magnets, and in our tests on 54 other crystals with direct gaps over 1.2 eV, it missed the refractive index measured below the gap by 3% on average."}, "notes": ["In a magnet one shift for all transitions is crude, and those within an ion's own shell, which colour many such crystals, are missing.", "The onsets share the error of HSE06's gap. We have no test on such magnets, and in our tests on 44 magnetic insulators of 3d metals HSE06 missed the measured gap by 0.7 eV on average.", "The remaining notes are on the crystal's structure and ground state.", "r²SCAN+rVV10 can choose the wrong magnetic order, or give one to a crystal that really has none."], "caution": "Some of these results are doubtful; see the notes after them.", "structure": {"cell": {"a": 8.705, "b": 15.084, "c": 8.733, "beta": 109.4}, "sites": [["Cs", "4i", 0.2415, 0, 0.7398], ["Cs", "8j", 0.2505, 0.1693, 0.2596], ["Br", "2a", 0, 0, 0], ["Br", "4g", 0, 0.3347, 0], ["Cl", "4h", 0, 0.167, 0.5]], "relaxed_in": "r²SCAN+rVV10", "starting_structure": "a calculated one from the Alexandria database"}, "values": {"refractive_index_at_long_wavelengths": 1.91, "electronic_permittivity": 3.67, "refractive_index_at_589_nm": 1.24, "refractive_index_at_589_nm_by_polarisation": {"at 30° from a": 1.2, "along b": 1.19, "at 49° from c": 1.33}, "birefringence_at_long_wavelengths": 0.033, "birefringence_at_589_nm": 0.134, "abbe_number": null, "onset_of_direct_absorption_at_1_per_μm_eV": 0.86, "onset_above_band_gap_eV": 0.2, "onset_of_direct_absorption_at_10_per_μm_eV": 0.94, "direct_absorption_at_589_nm_per_μm": 5.0, "efficiency_of_an_ideal_solar_cell_0.5_μm_thick_by_direct_absorption_percent": 14.6}, "ground_state": {"method": "r²SCAN+rVV10", "program": "dft", "energy_above_hull_meV_per_atom": 55, "magnetic_order": "antiferromagnetic"}, "notes_on_the_results": {"notes": ["The least direct gap is 0.86 eV, as in HSE06. The band gap in HSE06 is 0.66 eV, and without phonons nothing is absorbed between the two.", "The transition across r²SCAN+rVV10's least direct gap is weak: its Kane energy 2|p|²/m is 0.49 eV, as a mean over polarisations. No transition at that point up to 3.0 eV higher has a mean Kane energy of 1 eV.", "The polarisations' onsets lie close together: their spread, from where one reaches 1 per μm to where all do, is 0.06 eV.", "Up to 8 eV, the mean ε₂, smoothed by 0.1 eV, has peaks of 2.7 at 1.0 eV, 2.9 at 1.6 eV, 0.54 at 5.3 eV and 2.0 at 7.1 eV.", "Light of 589 nm lies above the direct gap, so the index there is the real part of a complex one, which we haven't tested and which can change fast with the wavelength. The mean index rises by 0.1113 from 656 to 486 nm, for an Abbe number of 2.2, which doesn't count, since the crystal absorbs at or near those wavelengths.", "The mean indices, the absorption, its onsets and the efficiency are from n and k averaged over the three principal polarisations, whose permittivities are the eigenvalues of the complex tensor. The electronic permittivity is the mean of those eigenvalues in the static limit, and so needn't be the mean index squared. At 589 nm the three polarisations have indices of 1.19, 1.21 and 1.31, and coefficients 4πk/λ of 4.7, 5.2 and 5.1 per μm. Where the polarisations differ much, a real film or powder can be far from their mean, depending on its grains' size and orientation.", "Sunlight (AM1.5G) offers 61.1 mA/cm² above the band gap of 0.66 eV, of which a film 500 nm thick on a mirror, with no reflection at its front, absorbs 41.9 by direct transitions. With only the radiative loss of a perfect absorber with that gap, a film's efficiency would be 14.6%.", "The remaining notes are on the crystal's structure and ground state.", "Each spin is spread over several atoms or lies between them. The spin density's absolute value adds up to 0.94 μB per formula unit, and the moments within atomic spheres, without their signs, to 0.11. The state that counts as parallel spins has a net moment of 1.00 μB per formula unit."]}, "run_times": {"this_property": ["HSE06 single point with band energies (22 atoms, 9 k-points, bands at 5 k-points, spin-polarised): 43 s on 32 vCPUs (Intel Xeon).", "r²SCAN+rVV10 single point with independent-particle optics (22 atoms, 40 k-points, 175 empty bands, k·p interpolation between the k-points, spin-polarised): 37 min on 16 vCPUs (Intel Xeon).", "r²SCAN+rVV10 single point with independent-particle optics (22 atoms, 40 k-points, 1 k-point for the optics, 43 empty bands, spin-polarised): 4.7 min on 4 vCPUs (Intel Xeon).", "Together these used 11 vCPU-hours."]}}